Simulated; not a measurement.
{"material": "GaN with Zn on 8.33% of the cation sites and Ti on 8.33% of the cation sites, stress-free", "wanted": "its permittivity, stiffness and piezoelectric constants", "series": ["Wurtzites with 4 Zn on cation sites and 4 Ti on cation sites, in a cell of 48 formula units, stress-free: the host changes", "GaN with 4 X on cation sites and 4 Ti on cation sites, in a cell of 48 formula units, stress-free: the element X changes", "GaN with n Zn on cation sites and n Ti on cation sites, in a cell of 48 formula units, stress-free: the number n changes", "GaN with 4 Zn on cation sites and 4 X on cation sites, in a cell of 48 formula units, stress-free: the element X changes"], "method": "Plane-wave PAW DFT in our DFT code, at 0 K, in a neutral periodic cell of 48 formula units, Ga40Zn4Ti4N48, with a smooth cutoff centred at 570 eV (510 in HSE06). Structures were searched with the learned potential PET-MAD, and relaxed on the forces of r²SCAN+rVV10. The cations are in one fixed quasi-random arrangement. The cell's a and c are relaxed, and it keeps its hexagonal shape. Values in r²SCAN, PBEsol, LDA and HSE06 are each relaxed again in that functional, on its own lattice. Gaps are between the last filled and the first empty level on four k-points that include Γ, after a search for lower electronic states. Optical permittivities and Born charges are by perturbation theory, on k-points that our DFT code refines. The ions' harmonic response, the stiffness and the Berry phases are by finite differences on a shifted 2×2×2 k-mesh, and in HSE06 on those four points.", "definitions": "Permittivities are relative and at fixed strain, stiffnesses are at fixed field, and piezoelectric constants are the proper ones. All are those of one domain, with no part from moving walls, hopping defects or a change of phase. Axis 3 is c, from a cation to the anion that it bonds along c, and the tensors are averaged about it. d33f = e33/C33 and e31f = e31 − e33·C13/C33 are a clamped film's, kt² = e33²/(e33² + ε₀·ε33·C33), and the sound speed is the longitudinal one at open circuit. The effective polar frequency is that at which one vibration with all the Born charges' strength would give the ions' part of the permittivity. The shifts are means along axis 3, for a field or a strain along it, and linearity is tested only there. Coordinations are Hoppe's effective ones.", "known_errors": ["Mean errors of r²SCAN+rVV10 against measurements at room temperature, with marks that were set beforehand: undoped wurtzites' stiffness, 5% on 15 values (mark 10%); undoped wurtzites' piezoelectric constants, 17% on 6 values (mark 20%); undoped wurtzites' static permittivity, 8% on 5 values (mark 15%); d33 in wurtzite alloys other than AlScN, 57% on 4 values (mark 30%), which misses; their gain in d33, 37% on 6 changes with doping (mark 50%); wurtzites' optical permittivity, 12% on 11 values (mark 10%) and 37% on 5 changes with doping (mark 50%), which misses.", "For GaN alone, the sizes were off by these amounts: static permittivity +0 to +1% (2 values); stiffness −2 to +5% (5 values); optical permittivity +1% (1 value).", "Most alloys' measured values are films' or resonators', and laboratories differ by up to about half, so that error may not all be the method's. Strained films, GaN's piezoelectric constants and hosts other than AlN, GaN and ZnO weren't checked against measurements.", "Against denser k-meshes, in three alloys, the semilocal permittivities, stiffnesses and e33 moved by 0.2% at most, and the shears' e by under 2%.", "In 8 polar cells VASP, along our DFT code's patterns of shifts, differed on average by 12.6% in the ions' part of ε33, 1.2% in e33 and 0.3% in C33.", "In 12 nitride alloys, the standard deviation between two or three quasi-random arrangements was 0 to 8% in e33, 1 to 12% in d33f and 0 to 5% in ε33."], "phases": {"wurtzite": {"static_permittivity_33": {"r²SCAN+rVV10": 12.26, "r²SCAN": 12.38, "PBEsol": 13.12, "LDA": 12.62, "HSE06": 11.96}, "static_permittivity_11": {"r²SCAN+rVV10": 10.43, "r²SCAN": 10.5, "PBEsol": 11.1, "LDA": 10.71, "HSE06": 10.11}, "optical_permittivity_33": {"r²SCAN+rVV10": 6.08, "r²SCAN": 6.06, "PBEsol": 6.67, "LDA": 6.51, "HSE06": 5.6}, "optical_permittivity_11": {"r²SCAN+rVV10": 5.76, "r²SCAN": 5.75, "PBEsol": 6.29, "LDA": 6.13, "HSE06": 5.35}, "e33_C_per_m2": {"r²SCAN+rVV10": 0.9, "r²SCAN": 0.83, "PBEsol": 0.87, "LDA": 0.94, "HSE06": 0.85}, "e31_C_per_m2": {"r²SCAN+rVV10": -0.43, "r²SCAN": -0.39, "PBEsol": -0.42, "LDA": -0.46, "HSE06": -0.38}, "e15_C_per_m2": {"r²SCAN+rVV10": -0.26, "r²SCAN": -0.23, "PBEsol": -0.24, "LDA": -0.27, "HSE06": -0.23}, "d33_pm_per_V": {"r²SCAN+rVV10": 3.5, "r²SCAN": 3.2, "PBEsol": 3.6, "LDA": 3.7, "HSE06": 3.3}, "d31_pm_per_V": {"r²SCAN+rVV10": -1.7, "r²SCAN": -1.5, "PBEsol": -1.8, "LDA": -1.8, "HSE06": -1.5}, "d15_pm_per_V": {"r²SCAN+rVV10": -2.9, "r²SCAN": -2.6, "PBEsol": -2.9, "LDA": -3.1, "HSE06": -2.5}, "d33f_pm_per_V": {"r²SCAN+rVV10": 2.54, "r²SCAN": 2.34, "PBEsol": 2.58, "LDA": 2.62, "HSE06": 2.39}, "e31f_C_per_m2": {"r²SCAN+rVV10": -0.7, "r²SCAN": -0.63, "PBEsol": -0.68, "LDA": -0.75, "HSE06": -0.63}, "thickness_coupling_kt2_percent": {"r²SCAN+rVV10": 2.1, "r²SCAN": 1.7, "PBEsol": 1.9, "LDA": 2.2, "HSE06": 1.9}, "C33_GPa": {"r²SCAN+rVV10": 356, "r²SCAN": 353, "PBEsol": 338, "LDA": 361, "HSE06": 354}, "C11_GPa": {"r²SCAN+rVV10": 338, "r²SCAN": 336, "PBEsol": 320, "LDA": 340, "HSE06": 341}, "C12_GPa": {"r²SCAN+rVV10": 139, "r²SCAN": 135, "PBEsol": 131, "LDA": 142, "HSE06": 136}, "C13_GPa": {"r²SCAN+rVV10": 107, "r²SCAN": 103, "PBEsol": 101, "LDA": 110, "HSE06": 104}, "C44_GPa": {"r²SCAN+rVV10": 87, "r²SCAN": 88, "PBEsol": 82, "LDA": 86, "HSE06": 91}, "sound_speed_along_c_km_per_s": {"r²SCAN+rVV10": 7.84, "r²SCAN": 7.81, "PBEsol": 7.64, "LDA": 7.8, "HSE06": 7.83}, "gap_eV": {"r²SCAN+rVV10": 1.88, "r²SCAN": 1.9, "PBEsol": 1.61, "LDA": 1.56, "HSE06": 2.9}, "lattice_constants_A": {"r²SCAN+rVV10": [3.196, 5.174], "r²SCAN": [3.203, 5.185], "PBEsol": [3.199, 5.182], "LDA": [3.169, 5.137], "HSE06": [3.204, 5.178]}, "what_explains_them_in_r²SCAN+rVV10": {"c_over_a": 1.619, "mean_u": 0.3781, "least_and_most_buckling_of_a_column_A": [0.59, 0.67], "volume_per_cation_site_A3": 22.88, "density_g_per_cm3": 5.919, "by_element": {"Ga": {"coordination": 4.0, "bond_A": 1.944, "bader_charge_e": 1.67, "born_charge_11_33_e": [2.69, 2.82], "shift_against_N_pm_per_MV_per_cm": 0.27, "shift_against_N_pm_per_percent_of_strain": 0.86}, "Zn": {"coordination": 4.0, "bond_A": 2.022, "bader_charge_e": 1.12, "born_charge_11_33_e": [1.89, 2.14], "shift_against_N_pm_per_MV_per_cm": 0.28, "shift_against_N_pm_per_percent_of_strain": 0.98}, "Ti": {"coordination": 4.0, "bond_A": 1.927, "bader_charge_e": 2.04, "born_charge_11_33_e": [3.47, 4.05], "shift_against_N_pm_per_MV_per_cm": 0.27, "shift_against_N_pm_per_percent_of_strain": 1.55}, "N": {"coordination": 4.0, "bond_A": 1.948, "bader_charge_e": -1.65, "born_charge_11_33_e": [-2.68, -2.87]}}, "effective_polar_frequency_11_33_per_cm": [542, 504], "ions'_part_of_the_permittivity_33": {"linear": 6.19, "between fields of ±1 MV/cm": 6.19}, "with_the_ions_clamped": {"e33_C_per_m2": -0.96, "C33_GPa": 440}, "ions'_part_of_e33_C_per_m2": {"linear": 1.86, "between strains of ±0.5%": 1.86}}, "second_code": {"method": "VASP 6.6.1, in r²SCAN+rVV10 at 600 eV on a shifted 2×2×2 k-mesh, from its own forces, stresses and Berry phases at our DFT code's structure, with the ions free only along our DFT code's patterns of shifts", "no_result": "VASP's electrons didn't converge."}}}, "changes": {"from": "GaN, stress-free", "the wurtzite phase's static permittivity along c": {"r²SCAN+rVV10": 1.72, "r²SCAN": 1.75, "PBEsol": 1.93, "LDA": 1.92, "HSE06": 1.68, "methods_agree_on_the_sign": "yes"}, "the wurtzite phase's e33, in C/m²": {"r²SCAN+rVV10": 0.11, "r²SCAN": 0.1, "PBEsol": 0.12, "LDA": 0.13, "HSE06": 0.08, "methods_agree_on_the_sign": "yes"}, "the wurtzite phase's d33 with its plane clamped, in pm/V": {"r²SCAN+rVV10": 0.58, "r²SCAN": 0.52, "PBEsol": 0.62, "LDA": 0.64, "HSE06": 0.47, "methods_agree_on_the_sign": "yes"}, "the wurtzite phase's thickness coupling kt², in %": {"r²SCAN+rVV10": 0.5, "r²SCAN": 0.3, "PBEsol": 0.4, "LDA": 0.5, "HSE06": 0.3, "methods_agree_on_the_sign": "yes"}, "the wurtzite phase's C33, in GPa": {"r²SCAN+rVV10": -48, "r²SCAN": -46, "PBEsol": -44, "LDA": -48, "HSE06": -47, "methods_agree_on_the_sign": "yes"}}, "r²SCAN+rVV10_structure_of_the_wurtzite_phase": {"cell_A": [[9.587, 0.0, 0.0], [0.0, 11.07, 0.0], [0.0, 0.0, 10.347]], "fractional_positions": {"Ga": "0.9986 0.9990 0.9986; 0.1674 0.2483 0.9985; 0.0023 0.1645 0.2512; 0.1656 0.4120 0.2515; 0.0015 0.9991 0.5020; 0.1682 0.2455 0.5029; 0.9997 0.1661 0.7504; 0.1666 0.4147 0.7491; 0.0015 0.5001 0.9960; 0.1664 0.7514 0.9956; 0.0000 0.6678 0.2534; 0.1663 0.9206 0.2524; 0.9997 0.5009 0.5043; 0.1628 0.7554 0.5039; 0.0009 0.6678 0.7495; 0.1675 0.9174 0.7505; 0.3348 0.9991 0.9976; 0.5010 0.2498 0.9980; 0.3335 0.1659 0.2513; 0.4985 0.4111 0.2513; 0.4990 0.2452 0.5041; 0.3351 0.1640 0.7504; 0.3335 0.4994 0.9971; 0.4987 0.7518 0.9920; 0.5012 0.9242 0.2530; 0.5016 0.7562 0.5029; 0.4990 0.9172 0.7504; 0.8317 0.2482 0.9960; 0.6646 0.1638 0.2516; 0.6660 0.9993 0.5021; 0.8334 0.2460 0.5025; 0.6649 0.1664 0.7511; 0.8323 0.4165 0.7502; 0.6642 0.4993 0.9926; 0.8343 0.7523 0.9955; 0.8326 0.9216 0.2525; 0.6679 0.4994 0.5039; 0.8357 0.7527 0.5027; 0.6667 0.6674 0.7482; 0.8337 0.9175 0.7511", "Zn": "0.3328 0.0007 0.5030; 0.5005 0.4148 0.7499; 0.3336 0.6685 0.7505; 0.6668 0.0002 0.9987", "Ti": "0.3317 0.6680 0.2446; 0.3327 0.4994 0.4996; 0.8346 0.4149 0.2479; 0.6681 0.6685 0.2479", "N": "0.9994 0.0004 0.1881; 0.1659 0.2496 0.1879; 0.0001 0.1666 0.4387; 0.1648 0.4166 0.4398; 0.9998 0.0014 0.6894; 0.1661 0.2488 0.6903; 0.9997 0.1670 0.9397; 0.1670 0.4160 0.9391; 0.9997 0.4994 0.1898; 0.1654 0.7497 0.1901; 0.9992 0.6649 0.4394; 0.1606 0.9147 0.4360; 0.9998 0.4993 0.6905; 0.1609 0.7530 0.6880; 0.0003 0.6655 0.9402; 0.1657 0.9170 0.9410; 0.3329 0.9999 0.1880; 0.5007 0.2491 0.1889; 0.3330 0.1734 0.4356; 0.5023 0.4171 0.4395; 0.3323 0.9990 0.6959; 0.4996 0.2441 0.6878; 0.3335 0.1671 0.9405; 0.4981 0.4176 0.9466; 0.3318 0.4998 0.1947; 0.5010 0.7499 0.1908; 0.3328 0.6684 0.4321; 0.5053 0.9151 0.4369; 0.3260 0.4970 0.6761; 0.5060 0.7516 0.6862; 0.3320 0.6651 0.9491; 0.4955 0.9137 0.9378; 0.6679 0.0006 0.1940; 0.8340 0.2515 0.1901; 0.6676 0.1672 0.4393; 0.8348 0.4155 0.4337; 0.6681 0.0000 0.6895; 0.8338 0.2509 0.6890; 0.6667 0.1729 0.9372; 0.8341 0.4177 0.9411; 0.6675 0.5004 0.1910; 0.8332 0.7500 0.1898; 0.6687 0.6657 0.4323; 0.8343 0.9167 0.4402; 0.6730 0.5031 0.6871; 0.8341 0.7501 0.6889; 0.6672 0.6666 0.9405; 0.8392 0.9137 0.9370"}}, "run_times": ["one phase's search with PET-MAD, and its r²SCAN+rVV10 relaxations in our DFT code (96 atoms): 126 s on 4 vCPUs (AMD EPYC).", "one phase's search with PET-MAD, and its r²SCAN+rVV10 relaxations in our DFT code (96 atoms): 123 s on 8 vCPUs (AMD EPYC).", "r²SCAN+rVV10 relaxations and responses to fields and strains, for 1 phase, in our DFT code (96 atoms): 134 s on one H200.", "the phases relaxed again in r²SCAN, in our DFT code, with steps from PET-MAD (96 atoms): 75 s on 4 vCPUs (AMD EPYC).", "r²SCAN relaxations and responses to fields and strains, for 1 phase, in our DFT code (96 atoms): 80 s on one H100.", "the phases relaxed again in PBEsol, in our DFT code, with steps from PET-MAD (96 atoms): 39 s on 4 vCPUs (AMD EPYC).", "PBEsol relaxations and responses to fields and strains, for 1 phase, in our DFT code (96 atoms): 73 s on one H200.", "the phases relaxed again in LDA, in our DFT code, with steps from PET-MAD (96 atoms): 50 s on 4 vCPUs (AMD EPYC).", "LDA relaxations and responses to fields and strains, for 1 phase, in our DFT code (96 atoms): 63 s on one H200.", "HSE06 relaxations and responses to fields and strains, for 1 phase, in our DFT code (96 atoms): 226 s on one H100."]}